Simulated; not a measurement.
{"formula": "KNaWCl6", "space_group": "P-31c", "property": "relaxed structure and formation energy", "method": {"name": "r²SCAN+U+rVV10 (U = 3 eV on W)", "program": "dft", "known_error": "On oxides and halides with a U in our tests, it missed measured formation enthalpies by 0.03 eV per atom and volumes by 2% on average. Its competing phases and elements may have used any of our builds. Put on one zero, their energies agreed within 0.13 meV per atom in nine of ten, but about one magnetic run in fifty ended in another state."}, "notes": ["A learned potential took the relaxation's first steps, and DFT finished it. No distortion of lower symmetry was looked for, except any that an order of spins or orbitals brings, so the crystal may be unstable against one.", "The values with spin–orbit coupling rest on a further run, with no atom moved and the spins started along c. All the others leave it out.", "The hull is built from a list of measured and predicted phases of these elements, in the same method. Most of those were relaxed by a learned potential and then loosely by DFT, which in a few left the potential's cell as it was.", "The energies of the metals with a U, and of O₂, F₂ and Cl₂, each have a shift that is fitted to measured formation enthalpies.", "The formation energy is relative to bcc K, bcc Na, W's fitted energy and Cl₂'s fitted energy.", "Our list of phases has no other structure of this formula, so none was compared.", "The formation energy isn't corrected for spin–orbit coupling.", "The magnetic orders were compared without spin–orbit coupling, which is strong on W, and can change which is lowest.", "r²SCAN+U+rVV10 can choose the wrong magnetic order, or give one to a crystal that really has none."], "caution": "Some of these results are doubtful; see the notes after them.", "structure": {"cell": {"a": 6.817, "c": 12.649}, "sites": [["K", "2b", 0, 0, 0], ["Na", "2c", "1/3", "2/3", 0.25], ["W", "2d", "2/3", "1/3", 0.25], ["Cl", "12i", 0.0407, 0.3858, 0.6398]], "relaxed_in": "r²SCAN+U+rVV10 (U = 3 eV on W)", "before_relaxation": {"source": "a calculated one from the Alexandria database", "space_group": "P-31c", "cell": {"a": 6.955, "c": 13.19}, "sites": [["K", "2b", 0, 0, 0], ["Na", "2c", "1/3", "2/3", 0.25], ["W", "2d", "2/3", "1/3", 0.25], ["Cl", "12i", 0.0468, 0.391, 0.6446]]}}, "values": {"formation_energy_eV_per_atom": -1.548, "energy_above_hull_meV_per_atom": 38, "band_gap_eV": 1.58, "gap_is_direct": false, "least_direct_gap_eV": 1.71, "density_g_per_cm3": 2.99, "volume_Å3_per_atom": 28.28, "magnetic_order": "ferromagnetic", "kind_of_order_is_decided_in_this_method": false, "net_moment_μB_per_formula_unit": 2.0, "band_gap_with_spin_orbit_eV": 1.57, "dimensions_of_bonding": 3, "is_polar": false, "nearest_neighbours_Å": {"W–Cl": 2.4, "Na–Cl": 2.77, "K–Cl": 3.07}, "neighbours": {"K": "6 Cl at 3.07 Å [KCl₆ octahedron]", "Na": "6 Cl at 2.77 Å [NaCl₆ octahedron, angles 74 to 97°]", "W": "6 Cl at 2.40 Å [WCl₆ octahedron]", "Cl": "1 W at 2.40 Å, 1 Na at 2.77 Å and 1 K at 3.07 Å"}, "shortest_distances_of_other_pairs_Å": {"Na–W": 3.94}, "lowest_mixture_of_other_formulas": [{"formula": "K2WCl6", "space_group": "Fm-3m", "share_of_atoms": 0.5, "formation_energy_eV_per_atom": -1.645, "structure_is_from": "the Materials Project"}, {"formula": "Na2WCl6", "space_group": "P2_1/c", "share_of_atoms": 0.5, "formation_energy_eV_per_atom": -1.525, "structure_is_from": "our own calculations"}], "energy_above_that_mixture_meV_per_atom": 38}, "notes_on_the_results": {"notes": ["Another state ties with parallel spins, which are shown by convention.", "The lowest orders that were compared lie within 1 meV per magnetic atom of each other, so in this method the crystal would order only below about 10 K, if at all, unless other pairs of spins couple more strongly.", "Through its 6 Cl, Na shares edges with 3 W. Through its 6 Cl, W shares edges with 3 Na. That count leaves out K.", "The magnetic order is undecided, since the lowest states are too close to rank with confidence.", "The gap depends on the order: in r²SCAN+U+rVV10 and on the same k-points, another state, with opposed spins and no net moment, has a gap that is 0.20 eV wider.", "Occupations of the d shells' natural orbitals, out of 1 for each spin, with U = 3 eV on W: W, majority 0.98 × 2, 0.39 × 2, 0.24 and minority 0.36 × 2, 0.18, 0.14 × 2.", "The electrons with a U may settle in several states, and this is the lowest that a search found in this cell.", "The band gap is indirect, from M to Γ. Both edges of the gap belong to the majority spin. The least direct gap within one spin lies at Γ.", "The gap in r²SCAN+U+rVV10 may be too narrow, but a U on Mo or W can also open a gap in a crystal that is really a metal."]}, "run_times": {"relaxation_and_ground_state": ["The learned potential PET-MAD, first guess at the structure, which DFT may not use (18 atoms): 14 s on 4 vCPUs (Intel Xeon).", "r²SCAN+U+rVV10 single point, 6 runs (18 atoms, spin-polarised): from 19 s (12 k-points, light settings) to 36 s (32 k-points) on 4 vCPUs (Intel Xeon), summing to 2.7 min.", "r²SCAN+U+rVV10 single point, 7 runs (spin-polarised): from 9 s (36 atoms, 16 k-points, light settings) to 66 s (36 atoms, 54 k-points) on 16 vCPUs (Intel Xeon), summing to 3.2 min.", "r²SCAN+U+rVV10 search for the lowest filling of the orbitals, 2 runs (18 atoms, 12 k-points, spin-polarised, light settings): 31 s to 3.1 min each on 4 vCPUs (Intel Xeon).", "r²SCAN+U+rVV10 relaxation (18 atoms, 32 k-points, spin-polarised, 6 steps): 24 s on 16 vCPUs (Intel Xeon).", "r²SCAN+U+rVV10 single point (18 atoms, 32 k-points, light settings): 35 s on 4 vCPUs (Intel Xeon).", "r²SCAN+U+rVV10 single point with band energies, 3 runs (18 atoms, spin-polarised): from 10 s (18 k-points, bands at 9 k-points) to 29 s (108 k-points, bands at 24 k-points) on 16 vCPUs (Intel Xeon), summing to 53 s.", "r²SCAN+U+rVV10+SOC single point with band energies (18 atoms, 18 k-points, bands at 9 k-points): 45 s on 16 vCPUs (Intel Xeon).", "Together these used 1.9 vCPU-hours."]}}